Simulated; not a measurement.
{"formula": "RhTe6Br3", "space_group": "R-3c", "property": "Bader charges", "method": {"name": "r²SCAN+rVV10, with Bader's analysis of the density", "program": "our DFT code", "known_error": "In our tests on over 100 crystals, our DFT code's and VASP's mean charges of an element differed by 0.01 e in the median, and by about 0.3 e at most, in perchlorates, where our DFT code's match a calculation with all the electrons."}, "notes": ["A Bader charge is not an oxidation state: in a salt it's usually smaller, and in an alloy it also counts how the atoms share the space.", "Our own script averages the atoms' charges, and gives any maximum of the density on a bond between two like atoms of a non-metal or metalloid to those atoms.", "The values leave out spin–orbit coupling.", "The remaining notes are on the crystal's structure and ground state.", "In our tests on compounds of Rh, Ir, Pd, Pt or Au with oxygen or a halogen, the gap in r²SCAN+rVV10 was typically 30 to 50% narrower than HSE06's, which may itself be too wide.", "With spin–orbit coupling a gap in r²SCAN+rVV10 is usually too narrow, so it needn't be nearer the real one than the gap without."], "caution": "The crystal's structure or ground state is in some doubt; see the notes after the results.", "structure": {"cell": {"a": 14.77, "c": 9.807}, "sites": [["Rh", "6a", 0, 0, 0.25], ["Te", "36f", 0.0742, 0.1718, 0.0942], ["Br", "18e", 0.7304, 0, 0.25]], "relaxed_in": "r²SCAN+rVV10", "starting_structure": "a calculated one from the Materials Project"}, "values": {"mean_charges_e": {"Rh": -0.12, "Te": 0.26, "Br": -0.49}, "mean_basin_volumes_Å3": {"Rh": 17.6, "Te": 30.8, "Br": 35.5}}, "ground_state": {"method": "r²SCAN+rVV10", "program": "our DFT code", "energy_above_hull_meV_per_atom": 0, "magnetic_order": "none"}, "notes_on_the_results": {"notes": ["The remaining notes are on the crystal's structure and ground state.", "The ground state's band edges weren't searched for again with spin–orbit coupling, so its gap with that may be too wide."]}, "run_times": {"this_property": ["Our DFT code, r²SCAN+rVV10 single point with Bader charges (20 atoms, 4×4×4 k-mesh): 20 s on 16 vCPUs (AMD EPYC)."]}}